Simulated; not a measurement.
{"formula": "Rb2CdSbH", "space_group": "P2_1/m", "property": "effective masses", "method": {"name": "r²SCAN+rVV10 without spin–orbit coupling or phonons, as the bare bands' conductivity masses, averaged over each edge's carriers at 300 K", "program": "The DFT code and BoltzTraP2 26.3.1", "known_error": "In our tests against HSE06 with spin–orbit coupling, r²SCAN's mean masses were 8% off for the electrons of 12 semiconductors and 13% off for the holes of nine, which were mostly too light."}, "notes": ["A carrier's mass is the harmonic mean over directions.", "The distance to the next band is the least at one k-point, among the states within 0.1 eV of the edge.", "Coordinates of k are in the reciprocal axes of the conventional cell.", "The remaining notes are on the crystal's structure and ground state.", "The gap in r²SCAN+rVV10 is typically 20 to 30% too narrow, by our tests."], "values": {"electron_mass_mₑ": 0.26, "electron_masses_by_direction_mₑ": {"along b": 0.11, "at 2° from the normal to the bc plane": 0.82, "at 2° from c": 1.4}, "electron_density_of_states_mass_mₑ": 0.51, "effective_density_of_conduction_states_at_300_K_per_cm3": 9.2e+18, "conduction_bottom_at": "zone-boundary point k = (0.5, 0, 0)", "distance_to_the_next_conduction_band_eV": 0.22, "hole_mass_mₑ": 2.1, "hole_masses_by_direction_mₑ": {"along b": 1.0, "along c": 2.4, "normal to the bc plane": 38}, "hole_density_of_states_mass_mₑ": 6.3, "effective_density_of_valence_states_at_300_K_per_cm3": 3.9e+20, "valence_top_at": "near k = (0.5, 0.35, 0)", "distance_to_the_next_valence_band_eV": 0.0}, "structure": {"cell": {"a": 7.515, "b": 4.746, "c": 9.85, "beta": 108.06}, "sites": [["Rb", "2e", 0.1838, 0.25, 0.4003], ["Rb", "2e", 0.2169, 0.25, 0.9576], ["Cd", "2e", 0.5517, 0.25, 0.7544], ["Sb", "2e", 0.6515, 0.25, 0.2905], ["H", "2e", 0.8123, 0.25, 0.8276]], "relaxed_in": "r²SCAN+rVV10", "starting_structure": "a calculated one from the Alexandria database"}, "ground_state": {"method": "r²SCAN+rVV10", "program": "dft", "energy_above_hull_meV_per_atom": 14, "magnetic_order": "none"}, "run_times": {"this_property": ["r²SCAN+rVV10 single point with band energies, 6 runs (10 atoms, 36 k-points): from 6 s (bands at 252 k-points) to 19 s (bands at 320 k-points) on 16 vCPUs, summing to 58 s.", "r²SCAN+rVV10 single point with band energies (10 atoms, 36 k-points, bands at 1 k-point): 4 s on 4 vCPUs (AMD EPYC).", "BoltzTraP2, band interpolation and Boltzmann transport (10 atoms, 5 bands, 804 irreducible k-points): 21 s on 4 vCPUs (Intel Xeon).", "Together these used 17 vCPU-minutes."]}}